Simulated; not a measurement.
{"formula": "La2MgPt3Ga4", "space_group": "P-4m2", "property": "electric field gradients and quadrupole couplings", "method": {"name": "r²SCAN", "program": "dft", "known_error": "These runs use's own PAW data, which differ from the ground state's."}, "notes": ["The gradients are for atoms at rest. Vzz is the tensor's principal value of largest size. A coupling is the size of eQVzz/h, for the isotope's tabulated quadrupole moment Q (Stone, IAEA, INDC(NDS)-0833, 2021). A site's number counts its element's sites in the structure's order.", "Spin–orbit coupling is left out, which can move the gradients at and beside Pt. In our tests it moved some heavy elements' by next to nothing, and Bi's in Bi₂Se₃ by over half."], "caution": "Some of these results are doubtful; see the notes after them.", "values": {"sites": {"La": {"Vzz_1e21_V_per_m2": 9.2, "asymmetry": 0.02, "isotope": "139La", "quadrupole_coupling_size_MHz": 45.8, "highest_NQR_line_MHz": 9.82}, "Mg": {"Vzz_1e21_V_per_m2": -0.14, "asymmetry": 0.0, "isotope": "25Mg", "quadrupole_coupling_size_MHz": 0.663, "highest_NQR_line_MHz": 0.199}, "Pt1": {"Vzz_1e21_V_per_m2": -6.04, "asymmetry": 0.0, "Vzz_axis": "along c"}, "Pt2": {"Vzz_1e21_V_per_m2": 3.03, "asymmetry": 0.59, "Vzz_axis": "at right angles to c"}, "Ga1": {"Vzz_1e21_V_per_m2": -2.21, "asymmetry": 0.0, "isotope": "69Ga", "quadrupole_coupling_size_MHz": 9.15, "highest_NQR_line_MHz": 4.57}, "Ga2": {"Vzz_1e21_V_per_m2": -2.38, "asymmetry": 0.0, "isotope": "69Ga", "quadrupole_coupling_size_MHz": 9.84, "highest_NQR_line_MHz": 4.92}, "Ga3": {"Vzz_1e21_V_per_m2": -2.4, "asymmetry": 0.38, "isotope": "69Ga", "quadrupole_coupling_size_MHz": 9.93, "highest_NQR_line_MHz": 5.09}}}, "structure": {"cell": {"a": 4.301, "c": 10.858}, "sites": [["La", "2g", 0, 0.5, 0.2624], ["Mg", "1a", 0, 0, 0], ["Pt", "1b", 0.5, 0.5, 0], ["Pt", "2g", 0, 0.5, 0.6272], ["Ga", "1c", 0.5, 0.5, 0.5], ["Ga", "1d", 0, 0, 0.5], ["Ga", "2g", 0, 0.5, 0.8573]], "relaxed_in": "r²SCAN", "starting_structure": "a calculated one from the Alexandria database"}, "ground_state": {"method": "r²SCAN", "program": "dft", "energy_above_hull_meV_per_atom": 40, "magnetic_order": "none"}, "notes_on_the_results": {"notes": ["At Pt1, a coarser mesh of k-points changes the gradient by 8%.", "By Löwdin's projections in the DFT code, Pt1's d orbitals hold 9.08 electrons, and dxy + dx²−y² − (dxz + dyz)/2 − dz² is +0.05, with z along the axis of Vzz; Pt2's d orbitals hold 8.97 electrons, and dxy + dx²−y² − (dxz + dyz)/2 − dz² is +0.01, with z along the axis of Vzz. These counts move charge from anions to cations, so they compare only between sites with like neighbours, and to about 0.03 electron. A positive imbalance makes Vzz more positive, but uneven p orbitals, which aren't counted, often outweigh it.", "The gradient at Pt1 and Pt2 is what is left of large parts that cancel.", "At La, Mg, Ga1, Ga2 and Ga3, a coarser mesh of k-points may change the gradient by up to a quarter, or by 0.04 × 10²¹ V/m² where it is small.", "We haven't compared a gradient at Pt1 and Pt2 with measurement, so the known error doesn't cover it."]}, "run_times": {"this_property": ["r²SCAN single point with electric field gradients (10 atoms, 1,960 k-points): 3.0 min on 4 vCPUs (Intel Xeon).", "r²SCAN single point with electric field gradients on a coarser k-mesh as a check (10 atoms, 968 k-points): 92 s on 4 vCPUs (Intel Xeon).", "r²SCAN single point (10 atoms, 432 k-points): 34 s on 4 vCPUs (AMD EPYC).", "Together these used 20 vCPU-minutes."]}}